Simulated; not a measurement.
{"step": "SiH4* + F* → SiH3* + HF*", "face": "TaSi₂(10-12)", "about": "Part of a network of reactions for the thermal atomic layer deposition of TaSi2 on itself. The slab was cut from the crystal at rev-vdW-DF2's lattice (a = 4.800, c = 6.586 Å), and is 7.6 Å thick, with its lowest 52% of atoms held and Si outermost. In rev-vdW-DF2 it had the lowest surface energy of 24 endings of 6 low-index faces that aren't polar, each in its smallest cell, at chemical potentials midway between those of the film's equilibria with its two neighbouring solids. In rev-vdW-DF2's tests of this slab with Cl, CO and an adatom, a finer k-mesh than the energies' moved an energy of adsorption by up to 0.009 eV (0.6%), a wider cell (where the site was the same) by 0.01 eV (0.7%), and more held layers by 0.06 eV (3.8%), where the percentages are of those energies' mean size.", "method": "Plane-wave PAW DFT in our DFT code. rev-vdW-DF2 made the structures and vibrations, from starts that learned potentials proposed, and r²SCAN+rVV10, optB88-vdW and RPBE are single points on those structures. optB88-vdW is close kin to rev-vdW-DF2, so their agreement shows little, and RPBE has no dispersion, so it binds large fragments too weakly. A star marks what is adsorbed. Each fragment is alone in its cell on a clean face, where a film that grows is crowded and rough. Energies are electronic, with no zero-point energy unless they say so. The slab is Ta27Si60, with its lowest 45 atoms held, in a cell of 1.53 nm² by 25 Å, with a dipole correction. Its k-mesh is 2×2 shifted for structures and 3×3 shifted for energies, which are extrapolated from a Gaussian smearing of 0.2 eV. Each energy had a search for lower electronic states. rev-vdW-DF2's also tested for a magnet, and the other methods have spin only where it found one. Wavenumbers are with the slab held still, so by the reduced mass the stretch of a bond to one of its atoms is too low, by up to about half where that atom is much the lighter. Reactants and products are each at their lowest found, and apart, from runs that aren't among those timed here. For a metal complex that any cycle doses, a whole silane, H2, O2, O3 and N2O, that is only among the forms in which it lands from the gas. Atoms count as bonded within 1.22 times the sum of their covalent radii plus 0.1 Å, and hollows of different stacking aren't told apart.", "search": "The learned potential PET-MAD began 18 scans and 40 guesses with the bonds half made, and refined the lowest, which it also tried at 24 other places. Another learned potential climbed from 32 copies of the lowest tops. A second search began from a low pose of SiH4* that DFT had relaxed. DFT tried 2 of the lowest paths, and a lower one may exist. Moves between sites and conformers are taken to be faster than the step. One calculator jumped between all these structures, which is the likely cause of any warning on its trajectory's energy.", "known_errors": ["Against 15 barriers of small molecules on Ru, Rh, Ir and NiAl, derived from measurements (three are those of functionals that match molecular beams, one of them RPBE), the mean absolute error was 0.41 eV (46% of the mean size) in rev-vdW-DF2, 0.50 (55%) in r²SCAN+rVV10, 0.35 (39%) in optB88-vdW and 0.16 (18%) in RPBE. On average rev-vdW-DF2 put the 7 from the gas 0.56 eV (77%) too low, the 5 splittings on the surface 0.29 eV (31%) too low and the 3 recombinations 0.28 eV (22%) too high. In rev-vdW-DF2, 29 differences between them of over 0.2 eV (0.87 on average) were 58% off, and 86% had the right sign. So rev-vdW-DF2 missed our pass mark (0.2 eV and 25%, with differences under 50% off and 85% right in sign). RPBE met it. Trends between faces are barely tested. No measured case had a halogen, a precursor or a large ligand, or was on Mo or a silicide.", "A random 162 steps were searched again on PET-MAD alone, about three times as hard and from another seed. In rev-vdW-DF2 its top was over 0.1 eV lower (about 14% of a typical barrier) in 24, and that much higher in 11. Only 10 of the lower ones were converged saddles that lead to the products, and those were at most 0.5 eV lower.", "As a test of the program alone, VASP made r²SCAN+rVV10 single points on the same structures for 1099 steps of smaller fragments without spin. Its barriers differed from our DFT code's by a mean 0.004 eV (0.6% of their mean size), and by at most 0.03."], "outcome": "The top is a saddle that was converged on DFT's forces, with a negative curvature along its mode. DFT relaxations from its two sides gave the structures before and after it. Those could stop at 0.05 eV/Å, so either may be a shelf and no true minimum.", "top_above_the_reactants_eV": {"rev-vdW-DF2": 1.59, "r²SCAN+rVV10": 1.7, "optB88-vdW": 1.64, "RPBE": 1.81, "range": "0.22 eV, 13% of their mean size (0.11 eV without RPBE)"}, "reaction_energy_eV": {"rev-vdW-DF2": 0.91, "r²SCAN+rVV10": 0.96, "optB88-vdW": 0.87, "RPBE": 0.78, "range": "0.18 eV, 20% of their mean size (0.09 eV without RPBE)", "signs": "agree"}, "rates": {"about": "By transition-state theory, at kT/h over the highest in free energy of the top and the two sides, with no tunnelling, diffusion or count of equivalent paths. Where two fragments meet, a constant is per site, and is to be multiplied by both coverages. The adsorbate's atoms vibrate harmonically on a rigid slab, with imaginary modes and those under 50 cm⁻¹ raised to that, which understates the entropy of what is loosely bound.", "°C": [200, 300, 400], "forward": {"rev-vdW-DF2_zero_point_change_to_the_top_eV": -0.13, "rev-vdW-DF2_prefactor_over_the_top_at_300_°C_per_s": "5.5e+12", "log10_rate_constant_per_s": {"rev-vdW-DF2": [-2.9, -0.1, 1.9], "r²SCAN+rVV10": [-4.0, -1.0, 1.1], "optB88-vdW": [-3.4, -0.5, 1.5], "RPBE": [-5.2, -2.0, 0.2], "range": [2.3, 1.9, 1.7], "range_without_RPBE": [1.1, 0.9, 0.8]}}, "backward": {"rev-vdW-DF2_zero_point_change_to_the_top_eV": -0.16, "rev-vdW-DF2_prefactor_over_the_top_at_300_°C_per_s": "8.7e+10", "log10_rate_constant_per_s": {"rev-vdW-DF2": [5.5, 6.4, 7.0], "r²SCAN+rVV10": [4.9, 5.9, 6.6], "optB88-vdW": [4.5, 5.6, 6.4], "RPBE": [1.7, 3.3, 4.4], "range": [3.8, 3.1, 2.6], "range_without_RPBE": [1.0, 0.8, 0.6]}}}, "in_rev-vdW-DF2": {"apart": {"SiH4*": "Si to 1 Si and 2 Ta; H to 1 Ta (×2)", "F*": "F to 1 Si", "HF*": "no bond to the slab", "SiH3*": "Si to 1 Si and 1 Ta; H to 1 Ta"}, "along_the_path": {"before": {"eV_against_the_top_on_the_structures_mesh": -0.99, "parting_Si1–H5_Å": 1.68, "forming_H5–F6_Å": 2.62, "bonded": "Si to 1 Si and 2 Ta; H to 1 Ta (×2); H to 1 Si; F to 1 Ta"}, "top": {"eV_against_the_top_on_the_structures_mesh": 0.0, "parting_Si1–H5_Å": 2.04, "forming_H5–F6_Å": 1.21, "bonded": "Si to 1 Si and 2 Ta; H to 1 Ta; H to 1 Si; F to 1 Ta"}, "after": {"eV_against_the_top_on_the_structures_mesh": -0.24, "parting_Si1–H5_Å": 2.93, "forming_H5–F6_Å": 0.95, "bonded": "Si to 1 Si and 2 Ta; H to 1 Ta; H to 1 Si"}}, "at_the_top": {"bonds_to_the_slab_Å": {"Si1–Ta(s)": [2.51, 2.75], "Si1–Si(s)": [2.78], "H3–Ta(s)": [1.87], "H4–Si(s)": [1.69], "F6–Ta(s)": [2.26]}, "own_bonds_Å": {"Si1–H2": 1.5, "Si1–H3": 1.69, "Si1–H4": 1.72, "H5–F6": 1.21}, "bader_charge_e": -1.19, "bader_charges_e": {"Si1": 1.1, "H2": -0.6, "H3": -0.56, "H4": -0.66, "H5": 0.25, "F6": -0.72}, "work_function_eV": {"clean": 4.94, "with_it": 4.87}, "d_band_centre_of_the_bonded_atoms_when_clean_eV": 0.6, "largest_move_of_a_slab_atom_Å": 1.2, "wavenumbers_cm-1": "1011i 122 174 204 257 300 346 469 549 603 664 725 862 1074 1135 1263 1525 2098", "structure_Å": "Si1 0.00 0.00 0.69; H2 0.02 0.62 2.06; H3 -1.42 0.87 0.40; H4 -1.03 -1.29 1.18; H5 1.41 -1.47 0.76; F6 1.88 -2.48 1.23; Ta(s) -1.51 0.78 -1.47; Ta(s) 1.60 -0.32 -1.22; Si(s) -2.02 -1.73 -0.11; Ta(s) 2.83 -3.20 -0.69"}}, "notes_on_the_results": {"doubts": ["The top moves an atom of the slab by 1.2 Å, so it doesn't simply lie on the face as that was cut."]}, "run_times": ["a search for a fragment's poses with the learned potential PET-MAD (92 atoms): 251 s on 16 vCPUs (AMD EPYC).", "a search for a step's saddles with the learned potential PET-MAD, 2 runs (93 atoms): 2,018 to 2,217 s each on 16 vCPUs (AMD EPYC).", "rev-vdW-DF2 search for a saddle and its ends in our DFT code, with the learned potential PET-MAD choosing the steps, 2 runs (93 atoms): 1,280 to 2,746 s each on 16 vCPUs (AMD EPYC).", "rev-vdW-DF2 relaxation of a slab in our DFT code (87 atoms): 36 s on 16 vCPUs (AMD EPYC).", "rev-vdW-DF2 single point on a slab in our DFT code, with a search for lower electronic states, 3 runs (87 to 93 atoms): 24 to 421 s each on 16 vCPUs (AMD EPYC).", "r²SCAN+rVV10 single point on a slab in our DFT code, with a search for lower electronic states, 2 runs (87 to 93 atoms): 135 to 185 s each on 16 vCPUs (AMD EPYC).", "optB88-vdW single point on a slab in our DFT code, with a search for lower electronic states, 2 runs (87 to 93 atoms): 43 to 73 s each on 16 vCPUs (AMD EPYC).", "RPBE single point on a slab in our DFT code, with a search for lower electronic states, 2 runs (87 to 93 atoms): 48 to 67 s each on 16 vCPUs (AMD EPYC).", "searches for saddles and their ends with a learned potential, and not DFT (93 atoms): 30 s on one shared H100.", "rev-vdW-DF2 force constants of an adsorbate by finite differences in our DFT code (93 atoms): 775 s on 16 vCPUs (AMD EPYC)."]}